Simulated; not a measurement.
{"formula": "HgF2", "space_group": "Fm-3m", "property": "relaxed structure and ground state", "method": {"name": "PBEsol", "program": "VASP 6.6.1", "in_general": "The crystal is relaxed with density functional theory in VASP, a plane-wave PAW code, using PBEsol, a GGA functional, with spin. DFT starts from a learned potential's guess (PET-MAD or PET-OMat) where that lies near the starting structure, and from the starting structure too where the guess goes far. A few collinear magnetic orders are tried wherever a moment survives, and the relaxation keeps the starting symmetry unless such an order lowers it. All this is at 0 K, for perfectly ordered crystals, without zero-point energy, spin–orbit coupling, a Hubbard U or long-range dispersion forces. VASP gives the energies, forces and stresses, and our own optimiser moves the atoms and the cell, with the stress corrected for the finite cutoff."}, "values": {"volume_Å3_per_atom": 14.17, "density_g_per_cm3": 9.32, "formation_energy_eV_per_atom": -1.406, "band_gap_eV": 0.78, "least_direct_gap_eV": 0.78, "magnetic_order": "none"}, "structure": {"cell": {"a": 5.54}, "sites": [["Hg", "4a", 0, 0, 0], ["F", "8c", 0.25, 0.25, 0.25]], "relaxed_in": "PBEsol", "starting_structure": "a measured one from the Crystallography Open Database", "before_relaxation": {"space_group": "Fm-3m", "cell": {"a": 5.54}, "sites": [["Hg", "4a", 0, 0, 0], ["F", "8c", 0.25, 0.25, 0.25]]}}, "measured": ["Measured at an unlisted temperature: a = 5.540 Å (Ebert and Woitinek, Zeitschrift für anorganische und allgemeine Chemie, 1933; COD 1010580). Cells that old were often given in kX units, and so may be 0.2% too short. The relaxed volume is the same."], "notes_on_the_results": {"notes": ["Relaxed HgF₂: space group Fm-3m, 3 atoms in the primitive cell, 14.17 Å³ per atom, 9.32 g/cm³", "Neighbours: Hg has 8 F at 2.40 Å [HgF₈ cube]. F has 4 Hg at 2.40 Å. The shortest Hg–Hg distance is 3.92 Å.", "Formation energy: −1.406 eV per atom, from solid Hg (space group R-3m) and F₂ molecules.", "Magnetism: no moments survive from a start with parallel spins.", "Band gap (PBEsol): 0.78 eV, direct, at Γ."]}, "run_times": {"this_calculation": ["VASP, PBEsol single point, 2 runs (3 atoms): 6 s (8×8×8 k-mesh) and 10 s (5×5×5 k-mesh, spin-polarised, light settings) on 16 vCPUs (Intel Xeon).", "The learned potential PET-OMat, finite-difference Hessian to precondition DFT's relaxation, 2 runs (3 atoms): 15 s each on 4 vCPUs (Intel Xeon).", "VASP, PBEsol relaxation, 2 runs (3 atoms, 3 steps): 16 s (8×8×8 k-mesh) and 28 s (6×6×6 k-mesh) on 16 vCPUs.", "VASP, PBEsol single point with band energies (3 atoms, 8×8×8 k-mesh, bands at 110 k-points): 20 s on 16 vCPUs (AMD EPYC).", "Together these used 23 vCPU-minutes."]}}